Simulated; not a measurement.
{"formula": "AgGaSe2", "space_group": "I-42d", "property": "the gap in a hybrid whose exact exchange follows the crystal's screening at every distance", "method": {"name": "a range-separated dielectric-dependent hybrid, starting from the crystal as relaxed in r²SCAN", "program": "dft", "run_in": "DD-RSH-CAM with spin–orbit coupling", "in_general": "DD-RSH-CAM (Chen et al., 2018, Phys. Rev. Materials 2, 073803) has full exact exchange at short range, and at long range a share 1/ε∞, by r²SCAN. Elements beyond Ni bring spin–orbit coupling, except beside some lanthanides. Zero-point motion is omitted. On 37 semiconductors without O or Cu, at measured cells, its mean error was 0.16 eV, and plain HSE06's 0.22. Many oxides' gaps are 0.5 to 1 eV too wide. The DFT code gives the permittivity, the screening and the levels. Our own scripts fit the range, and find the band edges, taking levels between the k-mesh's points from a like hybrid of shorter range."}, "notes": ["The DFT code calculated the crystal as relaxed in r²SCAN, with no atom moved, and made its orbitals self-consistent in the dielectric-dependent hybrid DD-RSH-CAM. Here its share of exact exchange falls from 100% at short range to 12.9% at long range, and the rest is PBE's. The share is half way down when two electrons are 0.40 Å apart."], "values": {"band_gap_by_DD-RSH-CAM_in_eV": 1.79, "excess_of_the_least_direct_gap_over_the_band_gap_by_DD-RSH-CAM_in_eV": 0, "electronic_permittivity_by_r²SCAN": 7.77, "inverse_range_of_the_screening_in_Å⁻¹": 1.2}, "structure": {"cell": {"a": 6.016, "c": 10.995}, "sites": [["Ag", "4a", 0, 0, 0], ["Ga", "4b", 0, 0, 0.5], ["Se", "8d", 0.2823, 0.25, 0.125]], "relaxed_in": "r²SCAN", "starting_structure": "a measured one from the Crystallography Open Database"}, "notes_on_the_results": {"notes": ["The share at long range is the inverse of the electronic permittivity, which by perturbation theory in r²SCAN is 7.77, the mean of the principal values 7.69, 7.81 and 7.81.", "The inverse range, μ = 1.20 Å⁻¹, is fitted to the screening, as calculated at 798 wavevectors in the random-phase approximation on r²SCAN's bands.", "Band gap in DD-RSH-CAM, with spin–orbit coupling: 1.79 eV, direct, at Γ. Without the coupling the band gap is 1.86 eV."]}, "run_times": {"this_calculation": ["r²SCAN DFPT permittivity and Born charges with their ground state (8 atoms, 5×5×5 k-mesh, 10×10×10 k-mesh for the field's response in a reduced basis): 9.0 min on 16 vCPUs (Intel Xeon).", "RPA@r²SCAN dielectric matrix at one q-point with its ground state (8 atoms, 4 k-points, 830 empty bands, 150 eV screening cutoff): 16 s on 16 vCPUs (Intel Xeon).", "DD-RSH-CAM single point (8 atoms, 75 k-points): 25 s on 16 vCPUs (AMD EPYC).", "DD-RSH-CAM's screened stand-in single point with band energies (8 atoms, 75 k-points, bands at 3 k-points): 39 s on 16 vCPUs (AMD EPYC).", "r²SCAN+SOC single point with band energies (8 atoms, 75 k-points, with a search for the band edges over many further k-points): 2.3 min on 16 vCPUs (Intel Xeon).", "DD-RSH-CAM+SOC single point (8 atoms, 75 k-points): 4.0 min on 16 vCPUs (AMD EPYC).", "DD-RSH-CAM's screened stand-in+SOC single point with band energies (8 atoms, 75 k-points, bands at 1 k-point): 2.3 min on 32 vCPUs (AMD EPYC).", "Together these used 5.7 vCPU-hours."]}}